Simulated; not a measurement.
{"compound": "Ag3(C10H10F7N2)3", "formula": "C30H30Ag3F21N6", "g_per_mol": 1197.2, "ligands_with_charges_guessed_from_their_bond_lengths": {"C10H10F7N2": "CC(C)(C)c1cc(C(F)(F)C(F)(F)C(F)(F)F)n[n-]1, bound by 2 N to 2 metal atoms"}, "crystal": "The start is a measured structure (at 293 K, H. V. Rasika Dias et al., 2007, doi:10.1021/ic062374k; COD 4307869). Some of its sites were disordered, and only one of each was kept. As it's used here, it's in P2_1/c and is made of molecules, with 4 C30H30Ag3F21N6 in a primitive cell.", "method": "Plane-wave PAW DFT in VASP 6.6.1, at 520 eV, without spin–orbit coupling. rev-vdW-DF2 relaxed the crystal, with its cell and in its starting symmetry unless a mode at Γ proved clearly unstable, and the free molecule. r²SCAN-D4, r²SCAN+rVV10 and, in all but the dearest crystals, PBE0-D4 are single points on those structures. The compound is taken to stay this crystal and to evaporate whole: melting, other crystal forms, the loss of a ligand and decomposition weren't calculated, so a value doesn't show that it can be sublimed. Each molecule is in a cube that keeps it over 9 Å from its images, with a dipole correction. The crystal's k-mesh is 2×2×1 for its energies, in a primitive cell of 11.4×11.8×30.6 Å, and repeats over at least 10.5 Å for its relaxation. This crystal has no PBE0-D4, as it would probably have taken over 10 hours on the one machine of 32 CPUs that a run has. No other size of molecule was tried in the vapour. Its vibrations weren't calculated, so it has no vapour pressure, and the crystal's stability is untested.", "known_errors": ["In a check against measurements, rev-vdW-DF2 met our marks for enthalpies and temperatures, but missed our mark for changes between like compounds. They're mostly halides, carbonyls, cyclopentadienyls and β-diketonates, with no amide or alkoxide. Some vibrations, single points and gases' shapes were redone after its first scores.", "On 69 measured crystals the enthalpy's mean error was 13% in rev-vdW-DF2, 13% in r²SCAN-D4, 19% in r²SCAN+rVV10 and 11% in PBE0-D4, with biases of +8%, +3%, +17% and +3%. Part of that is the measurements', as two of one compound differ by 13% on average, in the 39 that have several. In rev-vdW-DF2 the change between 92 like pairs was off by 14 kJ/mol (81% of its mean size), with the right sign in 40 of the 53 changes of 10 kJ/mol or more.", "On 29, the kelvins at which a measured pressure is reached were off by 8%, 12%, 8% and 12%, in that order of methods, and the pressures by a mean 1.0, 1.6, 1.0 and 1.7 powers of ten. For the 16 metal-organics, hypothetical packings included, log10 of the calculated pressure over the measured one averaged +1.2, +1.9, +0.1 and +2.4, and 9 M(acac)3's entropies of sublimation were 12 to 20% too high, which r²SCAN+rVV10's high enthalpies offset.", "Hypothetical packings were off by 24% in 25 enthalpies and 15% in 6 temperatures, in rev-vdW-DF2. The worst temperature, ZrBr4's, was off by -44%.", "A second DFT program, our DFT code, repeated 44 early crystals' static energies on the same structures. It differed by a mean 1.5% in r²SCAN+rVV10, but was always lower in rev-vdW-DF2: by 4 to 7% for compounds with carbon, and by up to 18% for halides.", "In small crystals, 680 eV (six tested) or finer grids (five) moved the static energies by 0.6% at most. Another 3 Å on the least vacuum and the mesh's least repeat (eleven) moved them by up to 0.3%, or 2% in SbI3. A larger cell for the vibrations moved six crystals' entropies by up to 1.6%, and their lowest optical modes by up to 7%, but in 39 whose first cell had forces of over 0.04 eV/Å it moved the entropy by up to 6%, and in 17 of those a low mode by 10 to 58%. ", "For a random 30 early molecules of over 35 atoms, a longer search of the gas's shapes, from another seed, gained at most 0.6 kJ/mol (0.3% of the static energy). "], "spin": {"net_unpaired_electrons": "0", "about": "No other spin of the crystal's own molecule was calculated. The monomer's spin was chosen separately."}, "sublimation": [{"change": "Ag3(C10H10F7N2)3, crystal → Ag3(C10H10F7N2)3, gas", "static_energy_kJ_per_mol": {"rev-vdW-DF2": 192.5, "r²SCAN-D4": 185.3, "r²SCAN+rVV10": 224.6, "range": "39.3 kJ/mol, 20% of their mean size"}, "enthalpy_at_298_K_kJ_per_mol_guessed_as_2RT_less": {"rev-vdW-DF2": 187.5, "r²SCAN-D4": 180.4, "r²SCAN+rVV10": 219.7, "range": "39.3 kJ/mol, 20% of their mean size"}}, {"change": "1/3 Ag3(C10H10F7N2)3, crystal → AgC10F7H10N2 (the monomer), gas", "static_energy_kJ_per_mol": {"rev-vdW-DF2": 276.6, "r²SCAN-D4": 285.6, "r²SCAN+rVV10": 303.2, "range": "26.6 kJ/mol, 9% of their mean size"}, "enthalpy_at_298_K_kJ_per_mol_guessed_as_2RT_less": {"rev-vdW-DF2": 271.6, "r²SCAN-D4": 280.7, "r²SCAN+rVV10": 298.2, "range": "26.6 kJ/mol, 9% of their mean size"}}], "parts_of_the_first_static_energy_kJ_per_mol": {"parting_the_rigid_molecules_in_rev-vdW-DF2": 199.3, "their_relaxing_in_the_gas_in_rev-vdW-DF2": -6.8, "the_D4_term_of_r²SCAN-D4": 130.3}, "in_rev-vdW-DF2": {"mean_bonds_Å": {"measured": {"Ag–N": 2.088}, "relaxed_crystal": {"Ag–N": 2.079}, "gas": {"Ag–N": 2.072}}, "crystal": {"density_g_per_cm3": 1.986, "short_contacts_between_molecules_Å": {"N···H": 2.55, "F···C": 2.98, "H···H": 2.16, "Ag···C": 3.38}, "space_group": "P2_1/c", "hall_symbol": "-P 2ybc", "cell_Å_and_degrees": [11.782, 30.641, 11.371, 90.0, 102.742, 90.0], "fractional_sites": "Ag 0.8561 0.2435 0.7579; Ag 0.6589 0.3131 0.5927; Ag 0.8895 0.3535 0.8035; F 0.3921 0.4192 0.9899; F 0.2191 0.4475 0.9786; F 0.3229 0.4251 0.1535; F 0.8922 0.0833 0.8300; F 0.8136 0.0439 0.6710; F 0.7254 0.0504 0.8211; F 0.2972 0.4282 0.7124; F 0.4089 0.4754 0.6462; F 0.4874 0.4217 0.7650; F 0.0548 0.3927 0.0306; F 0.1715 0.3595 0.1860; F 0.8916 0.1491 0.6663; F 0.7842 0.1117 0.5124; F 0.4656 0.4487 0.4270; F 0.4812 0.3768 0.4100; F 0.3276 0.3406 0.0531; F 0.2104 0.3653 0.8858; F 0.7101 0.1396 0.7888; F 0.6150 0.0992 0.6363; F 0.2885 0.4095 0.4840; F 0.3986 0.3610 0.6016; N 0.9969 0.3105 0.9202; N 0.7356 0.2195 0.6103; N 0.6731 0.3797 0.6252; N 0.9744 0.2669 0.9076; N 0.6553 0.2475 0.5462; N 0.7779 0.3953 0.6877; C 0.1124 0.2754 0.0758; C 0.6174 0.1816 0.4623; C 0.6785 0.4521 0.5929; C 0.0803 0.3158 0.0220; C 0.7130 0.1795 0.5597; C 0.6132 0.4141 0.5672; C 0.0431 0.2449 0.0005; C 0.5831 0.2254 0.4563; C 0.7830 0.4390 0.6690; C 0.1188 0.1812 0.1311; C 0.9159 0.1801 0.0073; C 0.0861 0.1750 0.9071; C 0.4284 0.2138 0.2729; C 0.3933 0.2652 0.4319; C 0.5341 0.2846 0.3027; C 0.8696 0.5131 0.6711; C 0.9988 0.4473 0.6951; C 0.8997 0.4696 0.8613; C 0.2945 0.4166 0.0340; C 0.7904 0.0717 0.7552; C 0.3974 0.4330 0.6738; C 0.1334 0.3589 0.0622; C 0.7789 0.1395 0.6070; C 0.4929 0.4108 0.4924; C 0.2412 0.3701 0.0087; C 0.7228 0.1127 0.6962; C 0.3937 0.4034 0.5617; C 0.0407 0.1957 0.0112; C 0.4854 0.2473 0.3673; C 0.8874 0.4668 0.7238; H 0.1767 0.2693 0.1584; H 0.5794 0.1548 0.4046; H 0.6530 0.4847 0.5602; H 0.0915 0.1959 0.2091; H 0.2103 0.1898 0.1358; H 0.1144 0.1454 0.1395; H 0.8838 0.1946 0.0829; H 0.9134 0.1443 0.0155; H 0.8548 0.1895 0.9229; H 0.0361 0.1860 0.8186; H 0.0797 0.1391 0.9101; H 0.1781 0.1836 0.9137; H 0.3870 0.1870 0.3128; H 0.4931 0.1996 0.2270; H 0.3614 0.2299 0.2038; H 0.4304 0.2899 0.4999; H 0.3550 0.2389 0.4768; H 0.3230 0.2811 0.3655; H 0.5771 0.3097 0.3665; H 0.5980 0.2722 0.2536; H 0.4633 0.3008 0.2375; H 0.8618 0.5130 0.5726; H 0.9444 0.5337 0.7122; H 0.7911 0.5285 0.6901; H 0.0172 0.4144 0.7344; H 0.0743 0.4681 0.7332; H 0.9911 0.4447 0.5968; H 0.9125 0.4371 0.9036; H 0.8213 0.4841 0.8831; H 0.9752 0.4900 0.9015"}, "gas": {"Ag3(C10H10F7N2)3": {"search": "The learned potential OrbMol-v2 relaxed 40 shaken starts, with any groups turned, and no other isomer tried. DFT relaxed the shape that it has in the crystal's start, and the potential's lowest. The first ended lower, by 0.8 kJ/mol.", "ligand_atoms_at_bonding_distance": "Ag has 2 N (×3)", "dipole_D": 0.84, "structure_Å": "Ag -1.529 0.113 -1.184; Ag 1.654 1.146 -0.647; Ag 0.398 -1.397 1.215; F -0.650 -7.153 2.677; F 0.212 -5.537 3.884; F -1.825 -6.255 4.299; F -5.439 1.538 -3.785; F -4.992 2.604 -5.655; F -5.625 3.722 -3.874; F 3.732 4.295 3.865; F 5.252 2.710 3.895; F 3.121 2.191 3.737; F -0.825 -3.044 3.502; F -2.910 -3.782 3.787; F -2.927 0.521 -3.879; F -2.344 1.742 -5.651; F 6.031 1.802 1.394; F 4.627 2.223 -0.282; F -2.600 -5.547 1.715; F -0.547 -4.785 1.332; F -3.430 2.917 -2.483; F -2.983 4.039 -4.349; F 4.949 4.242 1.500; F 2.885 3.440 1.354; N -1.617 -1.861 1.051; N -0.639 1.413 -2.532; N 2.749 0.368 0.930; N -2.409 -1.196 0.159; N 0.633 1.850 -2.303; N 2.378 -0.835 1.462; C -3.748 -2.511 1.375; C -0.030 2.748 -4.239; C 4.444 -0.395 2.199; C -2.426 -2.651 1.793; C -1.041 1.949 -3.706; C 3.998 0.634 1.372; C -3.702 -1.575 0.338; C 1.023 2.658 -3.323; C 3.388 -1.314 2.233; C -6.177 -1.569 0.051; C -4.864 0.492 -0.468; C -4.677 -1.550 -1.953; C 2.492 4.179 -4.641; C 2.593 4.200 -2.142; C 3.481 2.220 -3.441; C 4.687 -3.009 3.519; C 2.759 -3.741 2.109; C 2.358 -2.403 4.216; C -0.931 -5.995 3.321; C -4.899 2.663 -4.309; C 4.066 3.084 3.361; C -1.925 -3.570 2.845; C -2.398 1.738 -4.272; C 4.697 1.910 1.069; C -1.504 -4.970 2.297; C -3.420 2.842 -3.852; C 4.153 3.176 1.808; C -4.843 -1.047 -0.504; C 2.390 3.307 -3.381; C 3.294 -2.612 3.007; H -4.613 -3.021 1.781; H -0.066 3.308 -5.166; H 5.401 -0.455 2.703; H -6.336 -1.243 1.090; H -6.225 -2.669 0.019; H -7.006 -1.179 -0.559; H -4.973 0.858 0.565; H -5.707 0.873 -1.066; H -3.941 0.924 -0.885; H -3.719 -1.226 -2.383; H -5.486 -1.156 -2.588; H -4.711 -2.650 -1.986; H 1.735 4.978 -4.640; H 2.368 3.581 -5.557; H 3.485 4.654 -4.680; H 2.520 3.623 -1.208; H 1.835 4.999 -2.108; H 3.591 4.666 -2.169; H 3.452 1.565 -2.556; H 3.354 1.590 -4.335; H 4.478 2.686 -3.480; H 5.396 -3.147 2.688; H 4.619 -3.959 4.071; H 5.097 -2.253 4.206; H 1.742 -3.529 1.742; H 2.714 -4.683 2.677; H 3.410 -3.890 1.233; H 1.358 -2.080 3.895; H 2.764 -1.635 4.892; H 2.248 -3.343 4.780"}, "AgC10F7H10N2 (the monomer)": {"search": "The learned potential OrbMol-v2 relaxed 32 shaken starts, with its groups turned and its ligands swung about the metal. DFT relaxed the shape that it has in the crystal's start, and the potential's lowest. They ended within 0.3 kJ/mol. The potential then pulled loose donor atoms onto the metal, and searched again if that helped. DFT relaxed the result, which gained under 0.3 kJ/mol, if anything. A longer search with the potential, from another seed, then proposed a form. DFT relaxed that, which gained under 0.3 kJ/mol, if anything.", "net_unpaired_electrons": 0, "ligand_atoms_at_bonding_distance": "Ag has 1 N", "dipole_D": 4.18, "structure_Å": "Ag 2.238 1.148 -0.106; F -1.529 2.409 2.607; F -3.172 0.949 2.625; F -3.246 2.670 1.266; F 0.242 0.444 1.951; F -1.422 -1.054 1.956; F -1.024 1.844 -0.058; F -2.691 0.371 -0.055; N 1.368 -1.285 -1.607; N 1.044 -0.467 -0.593; C -0.529 -2.051 -0.635; C -0.089 -0.905 0.026; C 0.423 -2.252 -1.651; C -0.730 -4.254 -2.606; C 0.598 -2.726 -4.090; C 1.774 -4.193 -2.421; C -2.425 1.751 1.835; C -0.718 -0.184 1.150; C -1.714 0.937 0.714; C 0.509 -3.353 -2.687; H -1.409 -2.639 -0.396; H -1.653 -3.682 -2.789; H -0.812 -4.738 -1.619; H -0.666 -5.048 -3.366; H 1.474 -2.066 -4.164; H -0.300 -2.128 -4.309; H 0.684 -3.515 -4.856; H 2.672 -3.561 -2.466; H 1.731 -4.658 -1.423; H 1.867 -4.994 -3.172"}}}, "run_times": ["r²SCAN single point on a molecule, to choose its spin, in VASP (90 atoms): 116 s on 32 vCPUs (AMD EPYC).", "rev-vdW-DF2 relaxation of a crystal and its cell in VASP (360 atoms): 10,584 s on 32 vCPUs (AMD EPYC).", "single points on a crystal, up to r²SCAN+rVV10, in VASP (360 atoms): 7,005 s on 32 vCPUs (AMD EPYC).", "rev-vdW-DF2 single point on a molecule in its crystal's shape, in VASP (90 atoms): 814 s on 32 vCPUs (AMD EPYC).", "a search of a molecule's shapes, with the learned potential OrbMol-v2, 4 runs (30 to 90 atoms): 29 to 280 s each on 8 vCPUs (AMD EPYC, Intel Xeon).", "rev-vdW-DF2 relaxation of a molecule in VASP, 2 runs (90 atoms): 3,389 to 5,689 s each on 32 vCPUs (AMD EPYC).", "single points on a molecule, up to r²SCAN+rVV10, in VASP (90 atoms): 2,010 s on 32 vCPUs (AMD EPYC).", "single points on a molecule, up to PBE0, in VASP (90 atoms): 4,705 s on 32 vCPUs (AMD EPYC).", "r²SCAN single point on a molecule, to choose its spin, in VASP, 2 runs (30 atoms): 69 to 248 s each on 16 vCPUs (AMD EPYC, Intel Xeon).", "rev-vdW-DF2 relaxation of a molecule in VASP, 4 runs (30 atoms): 671 to 1,051 s each on 16 vCPUs (AMD EPYC).", "single points on a molecule, up to r²SCAN+rVV10, in VASP (30 atoms): 277 s on 16 vCPUs (AMD EPYC).", "single points on a molecule, up to PBE0, in VASP (30 atoms): 225 s on 16 vCPUs (AMD EPYC)."]}